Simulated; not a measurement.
{"formula": "YInTe2", "space_group": "R3m", "property": "electric field gradients and quadrupole couplings", "method": {"name": "r²SCAN+rVV10", "program": "dft", "known_error": "In our tests on 74 crystals, 83 quadrupole couplings of various elements lay typically 10% from the measured ones, and within 25% four times in five, though small ones can be far off."}, "notes": ["The gradients are for atoms at rest. Vzz is the tensor's principal value of largest size. A coupling is the size of eQVzz/h, for the isotope's tabulated quadrupole moment Q (Stone, IAEA, INDC(NDS)-0833, 2021). A site's number counts its element's sites in the structure's order.", "Spin–orbit coupling is left out, which can move the gradients at and beside In and Te. In our tests it moved some heavy elements' by next to nothing, and Bi's in Bi₂Se₃ by over half."], "caution": "The crystal's structure or ground state is in some doubt; see the notes after the results.", "values": {"sites": {"Y": {"Vzz_1e21_V_per_m2": -0.71, "asymmetry": 0.0}, "In": {"Vzz_1e21_V_per_m2": -2.78, "asymmetry": 0.0, "Vzz_axis": "along c", "isotope": "115In", "quadrupole_coupling_size_MHz": 51.8, "highest_NQR_line_MHz": 8.64}, "Te1": {"Vzz_1e21_V_per_m2": 4.89, "asymmetry": 0.0}, "Te2": {"Vzz_1e21_V_per_m2": 5.17, "asymmetry": 0.0}}}, "structure": {"cell": {"a": 4.347, "c": 24.702}, "sites": [["Y", "3a", 0, 0, 0], ["In", "3a", 0, 0, 0.1684], ["Te", "3a", 0, 0, 0.4059], ["Te", "3a", 0, 0, 0.5943]], "relaxed_in": "r²SCAN+rVV10", "starting_structure": "a calculated one from the Alexandria database"}, "ground_state": {"method": "r²SCAN+rVV10", "program": "dft", "energy_above_hull_meV_per_atom": 43, "magnetic_order": "none"}, "notes_on_the_results": {"notes": ["By Löwdin's projections, In's p orbital along the axis of Vzz holds 0.41 electrons, and the two across it 0.33 each on average. These counts move charge from anions to cations, so they compare only between sites with like neighbours, and to about 0.03 electron. In our tests an imbalance of under 0.2 electron followed the gradient poorly.", "The remaining notes are on the crystal's structure and ground state.", "Another structure of this formula, one built by analogy with a form of TlYTe₂, in space group R-3m, lies 24 meV per atom below the crystal.", "In r²SCAN+rVV10, a gap as narrow as this crystal's is often half the real one, or less."]}, "run_times": {"this_property": ["r²SCAN+rVV10 single point with electric field gradients (4 atoms, 1,728 k-points): 21 s on 4 vCPUs (AMD EPYC).", "r²SCAN+rVV10 single point (4 atoms, 1,728 k-points): 37 s on 4 vCPUs (AMD EPYC).", "Together these used 3.9 vCPU-minutes."]}}